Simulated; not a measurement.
{"formula": "CsOCN", "space_group": "Ima2", "property": "relaxed structure and formation energy", "method": {"name": "r²SCAN", "program": "dft", "known_error": "On compounds other than oxides and halides in our tests, it missed measured formation enthalpies by 0.06 eV per atom and volumes by 1.6% on average. Its competing phases and elements may have used any of our builds. Put on one zero, their energies agreed within 0.13 meV per atom in nine of ten, but about one magnetic run in fifty ended in another state."}, "notes": ["A learned potential took the relaxation's first steps, and DFT finished it. No distortion of lower symmetry was looked for, except any that an order of spins or orbitals brings, so the crystal may be unstable against one.", "The hull is built from a list of measured and predicted phases of these elements, in the same method. Most of those were relaxed by a learned potential and then loosely by DFT, which in a few left the potential's cell as it was.", "The formation energy is relative to bcc Cs, graphite, O₂ molecules and N₂ molecules.", "The relaxed crystal is itself among the listed phases, one from the Materials Project.", "The gap in r²SCAN is typically 20 to 30% too narrow, by our tests."], "values": {"formation_energy_eV_per_atom": -1.087, "energy_above_hull_meV_per_atom": 13, "cohesive_energy_eV_per_atom": 5.07, "band_gap_eV": 5.09, "gap_is_direct": true, "least_direct_gap_eV": 5.09, "density_g_per_cm3": 3.4, "volume_Å3_per_atom": 21.35, "magnetic_order": "none", "dimensions_of_bonding": 3, "is_polar": true, "nearest_neighbours_Å": {"C–N": 1.19, "C–O": 1.22, "Cs–O": 3.24}, "neighbours": {"Cs": "4 O (2 at 3.24 and 2 at 3.25 Å) and 4 N (2 at 3.24 and 2 at 3.27 Å) [distorted CsO₄N₄ square antiprism]", "C": "1 N at 1.19 Å and 1 O at 1.22 Å (N–C–O 180°)", "O": "1 C at 1.22 Å and 4 Cs (2 at 3.24 and 2 at 3.25 Å)", "N": "1 C at 1.19 Å and 4 Cs (2 at 3.24 and 2 at 3.27 Å)"}, "lowest_mixture_of_other_formulas": [{"formula": "CsC2N3", "space_group": "P1", "share_of_atoms": 0.5, "formation_energy_eV_per_atom": -0.25, "structure_is_from": "our own calculations"}, {"formula": "Cs2CO3", "space_group": "P2_1/c", "share_of_atoms": 0.5, "formation_energy_eV_per_atom": -1.882, "structure_is_from": "the Materials Project"}], "energy_above_that_mixture_meV_per_atom": -21}, "structure": {"cell": {"a": 8.002, "b": 6.498, "c": 6.57}, "sites": [["Cs", "4a", 0, 0, 0], ["C", "4b", 0.25, -0.001, 0.4986], ["O", "4b", 0.25, 0.6318, 0.1316], ["N", "4b", 0.25, 0.1258, 0.3683]], "relaxed_in": "r²SCAN", "before_relaxation": {"source": "a calculated one from the Materials Project", "space_group": "Ima2", "cell": {"a": 8.092, "b": 6.667, "c": 6.685}, "sites": [["Cs", "4a", 0, 0, 0], ["C", "4b", 0.25, 0.0016, 0.4981], ["O", "4b", 0.25, 0.6295, 0.1282], ["N", "4b", 0.25, 0.1278, 0.3704]]}}, "notes_on_the_results": {"notes": ["The crystal lies 13 meV per atom above another structure of this formula, one from our own calculations in space group R3c. That structure has a formation energy of −1.100 eV per atom and 19.8 Å³ per atom, and is listed with 24 atoms in its primitive cell. On its own mesh of k-points, that structure's gap is 4.5 eV in r²SCAN.", "No moments survive from a start with parallel spins.", "The band gap is direct, at Γ."]}, "run_times": {"relaxation_and_ground_state": ["The learned potential PET-MAD, first guess at the structure, which DFT may not use (8 atoms): 11 s on 4 vCPUs (Intel Xeon).", "r²SCAN single point, 2 runs (8 atoms): 9 s (4×4×4 k-mesh, spin-polarised) and 9 s (6×6×6 k-mesh) on 4 vCPUs (AMD EPYC).", "r²SCAN relaxation (8 atoms, 4×4×4 k-mesh, 5 steps): 9 s on 4 vCPUs (AMD EPYC).", "r²SCAN single point with band energies, 2 runs (8 atoms, 4×4×4 k-mesh): 7 s (bands at 20 k-points) and 10 s (bands at 76 k-points) on 4 vCPUs (AMD EPYC).", "Together these used 3.7 vCPU-minutes."]}}